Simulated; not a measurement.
{"formula": "ZrNi4Cu", "space_group": "F-43m", "property": "electric field gradients and quadrupole couplings", "method": {"name": "r²SCAN", "program": "our DFT code", "known_error": "In our tests on 74 crystals, 83 quadrupole couplings of various elements lay typically 10% from the measured ones, and within 25% four times in five, though small ones can be far off."}, "notes": ["The gradients are for atoms at rest. Vzz is the tensor's principal value of largest size. A coupling is the size of eQVzz/h, for the isotope's tabulated quadrupole moment Q (Stone, IAEA, INDC(NDS)-0833, 2021).", "The gradient at Ni is less sure than the known error says. In our repeats of gradients over 0.3 × 10²¹ V/m² that passed our other checks, our DFT code's and VASP's sizes differed by over a quarter at 17 of 48 sites of Ni and 12 of 44 of Ir, against 4% of all others."], "values": {"sites": {"Zr": {"Vzz_1e21_V_per_m2": 0.0}, "Ni": {"Vzz_1e21_V_per_m2": -1.75, "asymmetry": 0.0, "Vzz_axis": "along ⟨111⟩", "isotope": "61Ni", "quadrupole_coupling_size_MHz": 6.85, "highest_NQR_line_MHz": 3.42}, "Cu": {"Vzz_1e21_V_per_m2": 0.0}}}, "structure": {"cell": {"a": 6.667}, "sites": [["Zr", "4a", 0, 0, 0], ["Ni", "16e", 0.6239, 0.6239, 0.6239], ["Cu", "4c", 0.25, 0.25, 0.25]], "relaxed_in": "r²SCAN", "starting_structure": "a calculated one from the Open Quantum Materials Database"}, "ground_state": {"method": "r²SCAN", "program": "our DFT code", "energy_above_hull_meV_per_atom": 0, "magnetic_order": "none"}, "notes_on_the_results": {"notes": ["Among the atoms of Ni, Vzz lies along 4 different directions.", "By Löwdin's projections, Ni's d orbitals hold 8.86 electrons, and dxy + dx²−y² − (dxz + dyz)/2 − dz² is +0.10, with z along the axis of Vzz. These counts move charge from anions to cations, so they compare only between sites with like neighbours, and to about 0.03 electron. A positive imbalance makes Vzz more positive, but uneven p orbitals, which aren't counted, often outweigh it."]}, "run_times": {"this_property": ["Our DFT code, r²SCAN single point with electric field gradients, 2 runs (6 atoms): 20 s (17×17×17 k-mesh) and 22 s (14×14×14 k-mesh) on 4 vCPUs (AMD EPYC).", "Our DFT code, r²SCAN single point (6 atoms, 11×11×11 k-mesh): 17 s on 4 vCPUs (AMD EPYC).", "Together these used 3.9 vCPU-minutes."]}}